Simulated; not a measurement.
{"formula": "Sr2Bi2O5", "space_group": "P2_1/m", "property": "point defect", "of": {"defect": "Pb on Bi's site", "site": ["Bi", "2e", 0.617, 0.25, 0.0364]}, "method": {"name": "HSE06 supercell at one k-point, with the atoms held where r²SCAN left them after a search in PBEsol, and corrected for its size", "program": "VASP 6.6.1, with our DFT code for the band gap and the permittivities, and pydefect 0.10.1 for the correction", "known_error": "Only two deep acceptors' levels were checked, which were 0.06 and 0.13 eV deeper than measured; it binds localised holes less deeply than our study in r²SCAN, by up to 2 eV in the widest gaps."}, "notes": ["Charges from +1 to −1 were calculated, in a supercell of 54 atoms whose images lie 9.7 Å apart. There, at one mean-value k-point, away from Γ, VASP relaxed nine defect structures with PBEsol, and then, with r²SCAN, the best at each charge that the defect held. A relaxation stops, often at its first step in the second functional, once it is predicted to gain under 4 meV more in the first or 8 meV in the second, and that gain is counted. One that runs out of steps may have up to 50 meV left. The size correction (after Kumagai and Oba) uses a static permittivity of 8.6 to 10.5 by axis. Of two sites it is on the one that is lowest at a charge of −1, by 0.03 eV in PBEsol. Its other charges were started only there, and on another site its levels may differ.", "Spin–orbit coupling is left out, and could move a level in the 6p shell of Pb by half an eV or more, though hardly one in its 6s shell.", "Only the nearest neighbours are listed, so longer bonds may be left out.", "In such a compound of Bi, HSE06's gap may be too wide as well as too narrow, and the levels' depths err with it."], "values": {"host_band_gap_eV": 3.21, "stable_charges": [0, -1], "further_charges_may_be_stable": true, "transition_levels": [{"charges": "0/-1", "above_valence_band_eV": 1.12, "below_conduction_band_eV": 2.09}]}, "structure": {"cell": {"a": 7.433, "b": 6.186, "c": 7.666, "beta": 104.49}, "sites": [["Sr", "2e", 0.1058, 0.25, 0.1495], ["Sr", "2e", 0.1325, 0.25, 0.6579], ["Bi", "2e", 0.617, 0.25, 0.0364], ["Bi", "2e", 0.6333, 0.25, 0.5256], ["O", "2e", 0.5162, 0.25, 0.7518], ["O", "4f", 0.1719, 0.5106, 0.4091], ["O", "4f", 0.1865, 0.5106, 0.9276]], "relaxed_in": "r²SCAN", "starting_structure": "a calculated one from the Materials Project"}, "ground_state": {"method": "r²SCAN", "program": "our DFT code", "energy_above_hull_meV_per_atom": 0, "magnetic_order": "none"}, "notes_on_the_results": {"notes": ["VASP then ran HSE06 on three of the defect's structures and on the perfect cell, with the atoms held. Those are the states that were stable in r²SCAN or might become so, and the hybrid hasn't tested any other charge. The valence-band top is the perfect cell's highest level, moved by r²SCAN's step from its k-point to the true top, and the gap of 3.2 eV is HSE06's by our DFT code. These values leave out spin–orbit coupling, which narrows the ground state's gap by 0.06 eV.", "As the Fermi level rises through the gap, the defect's charge goes from 0 to −1. (0/−1) lies 1.12 eV above the valence-band top and 2.09 eV below the conduction-band bottom. No positive state was found to be stable in the gap (but no starting structure put a second hole into the first one's distortion).", "Counting from the valence-band top, the study from r²SCAN's energies, in the same gap, has (0/−1) at 1.41 eV. That study's energy at a charge of 0 isn't plain r²SCAN's, whose self-interaction tends to spread a carrier. The trapped hole's energy is taken from its orbital, as calculated in the same structure without that carrier.", "At a charge of −1, it has 3 O at 2.16 to 2.26 Å, where Bi had 3 O at 2.05 to 2.12 Å. At a charge of 0, with one unpaired electron and 81% of the atoms' spin on three O and one Pb, it has 3 O at 2.09 to 2.16 Å, where Bi had 3 O at 2.05 to 2.12 Å.", "With self-interaction taken out, the study in r²SCAN traps a hole 1.41 eV from the valence-band top, at a charge of 0. Methods can differ by half an eV or more on such a carrier, even on one structure.", "The remaining notes are on the crystal's structure and ground state.", "Without spin–orbit coupling, a wide gap in r²SCAN of an oxide of Bi is typically within about 10% of the measured edge of absorption."]}, "run_times": {"this_property": ["Our DFT code, r²SCAN single point (18 atoms, 24 k-points): 19 s on 4 vCPUs (Intel Xeon Platinum 8259CL).", "Our DFT code, HSE06 single point with band energies (18 atoms, 24 k-points, bands at 3 k-points): 1.8 min on 16 vCPUs (AMD EPYC).", "Our DFT code, r²SCAN single point with band energies (18 atoms, 75 k-points, bands at 4 k-points): 19 s on 4 vCPUs (AMD EPYC).", "Our DFT code, r²SCAN DFPT Γ-point phonons, permittivity and Born charges with their ground state (18 atoms, 48 k-points, further k-points of its own for the field's response): 92 s on 16 vCPUs (AMD EPYC).", "pydefect, finite-size charge corrections, 16 runs: 2 to 5 s each on 4 vCPUs, summing to 48 s.", "Its runs, timed or not, include those on the perfect crystal, and the semilocal search for the defect's structures."]}}